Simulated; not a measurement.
{"formula": "Na7Ta(SO4)6", "space_group": "R-3", "property": "electric field gradients and quadrupole couplings", "method": {"name": "r²SCAN", "program": "dft", "known_error": "In our tests on 74 crystals, 83 quadrupole couplings of various elements lay typically 10% from the measured ones, and within 25% four times in five, though small ones can be far off."}, "notes": ["The gradients are for atoms at rest. Vzz is the tensor's principal value of largest size. A coupling is the size of eQVzz/h, for the isotope's tabulated quadrupole moment Q (Stone, IAEA, INDC(NDS)-0833, 2021). A site's number counts its element's sites in the structure's order.", "Spin–orbit coupling is left out, which can move the gradients at and beside Ta. In our tests it moved some heavy elements' by next to nothing, and Bi's in Bi₂Se₃ by over half.", "The remaining notes are on the crystal's structure and ground state.", "In a wide-gap oxide of Ti, V, Nb, Ta, Mo or W, the gap in r²SCAN is typically 0 to 15% below the measured edge of absorption, by our tests.", "With spin–orbit coupling a gap in r²SCAN is usually too narrow, so it needn't be nearer the real one than the gap without."], "structure": {"cell": {"a": 13.948, "c": 8.846}, "sites": [["Na", "3a", 0, 0, 0], ["Na", "18f", 0.0581, 0.2773, 0.121], ["Ta", "3b", 0, 0, 0.5], ["S", "18f", 0.0266, 0.1991, 0.7343], ["O", "18f", 0.0134, 0.8487, 0.1152], ["O", "18f", 0.0156, 0.7291, 0.3132], ["O", "18f", 0.0294, 0.9019, 0.3747], ["O", "18f", 0.0855, 0.5646, 0.3843]], "relaxed_in": "r²SCAN", "starting_structure": "a guess, made by putting other elements into another crystal's structure, and relaxing or resizing it with learned potentials"}, "values": {"sites": {"Na1": {"Vzz_1e21_V_per_m2": 1.09, "asymmetry": 0.0, "Vzz_axis": "along c", "isotope": "23Na", "quadrupole_coupling_size_MHz": 2.74, "highest_NQR_line_MHz": 1.37}, "Na2": {"Vzz_1e21_V_per_m2": 0.66, "asymmetry": 0.68, "Vzz_axis": "at 69° to its shortest bond (to O)", "isotope": "23Na", "quadrupole_coupling_size_MHz": 1.66, "highest_NQR_line_MHz": 0.892}, "Ta": {"Vzz_1e21_V_per_m2": -3.57, "asymmetry": 0.0, "isotope": "181Ta", "quadrupole_coupling_size_MHz": 273, "highest_NQR_line_MHz": 58.6}, "S": {"Vzz_1e21_V_per_m2": 6.06, "asymmetry": 0.13, "isotope": "33S", "quadrupole_coupling_size_MHz": 10.2, "highest_NQR_line_MHz": 5.09}, "O1": {"Vzz_1e21_V_per_m2": 13.1, "asymmetry": 0.11, "isotope": "17O", "quadrupole_coupling_size_MHz": 8.14, "highest_NQR_line_MHz": 2.44}, "O2": {"Vzz_1e21_V_per_m2": 13.0, "asymmetry": 0.15, "isotope": "17O", "quadrupole_coupling_size_MHz": 8.07, "highest_NQR_line_MHz": 2.41}, "O3": {"Vzz_1e21_V_per_m2": 13.6, "asymmetry": 0.01, "isotope": "17O", "quadrupole_coupling_size_MHz": 8.45, "highest_NQR_line_MHz": 2.53}, "O4": {"Vzz_1e21_V_per_m2": 13.1, "asymmetry": 0.03, "isotope": "17O", "quadrupole_coupling_size_MHz": 8.11, "highest_NQR_line_MHz": 2.43}}}, "ground_state": {"method": "r²SCAN", "program": "dft", "energy_above_hull_meV_per_atom": 0, "magnetic_order": "none"}, "run_times": {"this_property": ["r²SCAN single point with electric field gradients (38 atoms, 5×5×5 k-mesh): 19 s on 16 vCPUs (Intel Xeon)."]}}